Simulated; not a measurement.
{"material": "amorphous SiO₂/largely crystalline HfO₂ with an oxide layer of 50% Ba and 50% W", "family": "dipole layers between amorphous silica and largely crystalline hafnia", "design": {"dopant": "Ba", "codopant": "W", "share": 50}, "added_cations_1e14_per_cm2": {"Ba": 3.63, "W": 3.63}, "method": "Learned potentials made this structure. NEP89 quenched the two films, and PET-MAD relaxed them, and then, with every mass set to 25 u, melted the middle of the stack at 5000 K, held it at 3200 K for 4.5 ps, cooled it to 1400 K in 9 ps and then to 100 K, and relaxed it. r²SCAN at 500 eV (PAW, Γ point, dipole correction) then relaxed it for up to 12 steps, towards 0.12 eV/Å. Atoms tagged 0 stayed where the potentials put them, and those tagged 2 moved as one body. The undoped stacks' and crystalline oxides' values were calculated beforehand in the DFT code, with the same PAW files. A threshold shift is the vacuum step of a blank, which is the same stack with a layer of HfO₂, less this stack's.", "check_against_measurements": "This method missed its check: for six elements, differences between mean shifts were 0.32 V off, where 0.25 was allowed and predicting no change gives 0.44. That supports a large change's direction, and not its size. The other quantities are unchecked. No measured shift was compared for Ba. No measured shift was compared for W.", "limits": "There is no silicon channel, gate metal or fixed charge, and the layer was put at the interface by hand. The potentials have no explicit long-range electrostatics. PET-MAD's energies favour large dipoles more than r²SCAN's do, so it probably exaggerates differences between layers. The slab's free faces can set its gap. The melt's height is fixed by an assumed volume for each oxide, which the added thickness mostly repeats.", "note": "This is one small glass. Its step scatters from glass to glass by 0.6 to 1.2 V, depending on the layer, so only the mean of many is a prediction. A state's shares are as the DFT code divides it among the atoms, and another division would give other shares.", "zero_of_the_shifts": "The blank only adds HfO₂ to HfO₂, which should shift nothing, yet its vacuum step lies 0.26 ± 0.05 V from that of the stack with no layer, for an unknown cause. So the zero of these shifts is unsure by about that much, and those from the blank were mostly more negative than the measured ones.", "threshold_shift_of_all_cells_V": {"mean": -0.804, "standard_error": 0.086, "cells": 128, "mean_from_the_stack_with_no_layer": -0.54}, "r2SCAN": {"vacuum_step_hafnia_less_silica_eV": 1.238, "slab_gap_eV": 2.434, "highest_filled_state_shares": {"O": 0.95, "Si": 0.0, "Hf": 0.05, "W": 0.0, "Ba": 0.0}, "lowest_empty_state_shares": {"O": 0.42, "Si": 0.01, "Hf": 0.04, "W": 0.53, "Ba": 0.01}, "threshold_shift_V": -3.162, "largest_force_left_eV_per_angstrom": 0.099, "dopants": {"Ba": {"effective_coordination_number": 4.88, "oxygen_bond_angstrom": 2.672, "share_of_its_oxygens_on_Si": 0.32, "share_of_its_oxygens_on_Hf": 0.37}, "W": {"effective_coordination_number": 4.17, "oxygen_bond_angstrom": 1.8, "share_of_its_oxygens_on_Si": 0.06, "share_of_its_oxygens_on_Hf": 0.53}}, "Si_O_Si_bridges": 46, "oxygens_on_one_Si": 4, "O_O_bonds": 0}, "structure_from_the_learned_potentials": {"cell_angstrom": [10.5, 10.5, 30.0], "elements": "O O O O O Si O Si O O O O Si O Si O Si O Si O O O O Si O Si Si Si O Si O O O Si O Si Si O Si Si O O Si O O Si O Si O O O O O O O Si Si O O O O Si O O O O O O Si O O Si O O O O Hf O Hf Hf Hf Hf O O O O O O O Hf O O O O O O Hf O Hf Hf O O O O O O Hf O O O O Hf O Hf O O O Hf O Hf O O O O Hf O O O O O Hf Hf Hf O O Hf Hf O O Hf O Hf Hf Hf O W O O O O O W O O O O Ba W O W O O Ba O Ba Ba O O", "tags": "111010001010100110011111111010010001111111010010001100111010000001000010112111222221212221211121221211112122112121212222221122122212111112112112111111111111111111111111", "positions_angstrom": [[4.848, 1.439, 10.376], [5.331, 6.542, 10.438], [5.84, 6.013, 12.951], [7.817, 4.798, 7.907], [0.78, 6.447, 11.07], [1.522, 1.25, 6.156], [5.402, 3.393, 7.65], [4.64, 0.647, 6.287], [5.568, 8.376, 14.025], [2.52, 8.545, 5.336], [3.999, 4.117, 9.694], [1.077, 5.396, 6.637], [4.782, 0.083, 9.353], [9.558, 6.74, 7.868], [8.636, 4.002, 6.751], [9.63, 0.998, 9.414], [2.25, 7.094, 11.16], [3.071, 0.876, 6.042], [10.462, 2.067, 8.509], [2.09, 8.41, 12.077], [2.607, 7.548, 9.663], [7.586, 7.053, 9.376], [2.779, 2.617, 11.441], [10.216, 5.333, 11.454], [8.371, 1.05, 11.801], [9.454, 6.772, 14.014], [0.679, 9.139, 12.684], [1.106, 8.886, 6.053], [10.41, 7.926, 13.456], [4.436, 5.568, 5.655], [0.708, 10.421, 5.593], [0.808, 3.025, 9.557], [4.964, 9.688, 5.654], [10.241, 6.297, 6.449], [1.336, 2.779, 5.55], [6.593, 7.45, 13.225], [4.886, 5.596, 11.704], [6.945, 8.095, 11.764], [4.235, 2.925, 10.787], [9.678, 0.601, 11.049], [3.291, 6.013, 11.862], [9.26, 5.114, 10.155], [2.011, 4.146, 6.183], [0.441, 1.493, 11.648], [1.316, 8.785, 7.68], [4.153, 4.334, 8.135], [0.557, 4.024, 11.936], [5.995, 3.208, 6.126], [0.04, 7.7, 5.671], [4.352, 5.691, 7.276], [9.35, 5.624, 12.799], [7.466, 0.854, 19.239], [7.597, 3.036, 6.02], [9.241, 5.176, 5.781], [3.21, 10.084, 9.414], [1.19, 2.774, 11.096], [6.42, 7.776, 10.252], [9.753, 3.099, 7.492], [10.029, 6.142, 15.383], [5.626, 4.54, 5.261], [3.855, 8.33, 7.575], [4.02, 8.399, 5.945], [4.667, 7.1, 5.209], [5.421, 1.825, 5.522], [1.115, 1.322, 7.701], [5.732, 9.259, 9.758], [2.792, 3.655, 7.536], [5.012, 0.698, 7.871], [2.661, 8.774, 8.597], [3.067, 4.83, 5.141], [5.082, 3.924, 11.791], [8.626, 5.834, 8.836], [2.34, 0.333, 21.132], [6.321, 1.785, 14.662], [2.166, 2.094, 24.858], [6.633, 8.857, 18.867], [4.037, 9.668, 20.82], [5.75, 8.462, 21.161], [7.416, 8.491, 24.431], [2.164, 5.905, 23.336], [0.415, 8.492, 24.433], [0.416, 3.241, 24.433], [7.416, 7.018, 23.043], [1.067, 7.19, 19.729], [0.415, 9.743, 22.849], [3.269, 7.352, 15.096], [0.416, 1.77, 23.043], [5.666, 7.346, 24.857], [0.416, 4.493, 22.85], [5.634, 7.283, 19.532], [9.163, 9.785, 24.804], [9.827, 0.39, 15.723], [5.73, 3.234, 21.019], [10.197, 5.058, 18.624], [9.164, 2.094, 24.857], [2.15, 5.911, 17.47], [3.916, 8.491, 24.434], [7.414, 1.769, 23.043], [5.57, 1.831, 19.529], [5.665, 5.905, 23.335], [5.692, 5.812, 21.15], [0.262, 0.169, 19.077], [2.177, 5.147, 21.013], [8.899, 8.481, 20.443], [2.165, 7.345, 24.859], [8.98, 0.513, 21.267], [5.664, 0.656, 23.332], [9.165, 7.344, 24.858], [4.91, 4.08, 15.963], [9.396, 2.258, 17.662], [3.913, 4.491, 22.852], [10.318, 8.679, 19.195], [7.415, 9.742, 22.847], [9.385, 1.628, 19.736], [3.913, 9.741, 22.85], [0.782, 2.676, 19.988], [2.163, 9.786, 24.807], [2.164, 0.656, 23.334], [0.416, 7.019, 23.044], [9.165, 0.656, 23.332], [5.665, 2.095, 24.858], [5.664, 4.537, 24.809], [5.629, 0.518, 21.16], [9.096, 5.701, 21.209], [7.415, 3.241, 24.433], [3.915, 1.769, 23.044], [3.455, 1.922, 14.943], [3.915, 7.018, 23.047], [7.413, 4.492, 22.85], [2.162, 4.536, 24.81], [7.374, 4.573, 20.633], [9.165, 5.906, 23.334], [7.382, 9.703, 20.684], [1.749, 1.564, 17.287], [8.933, 3.315, 20.634], [2.172, 1.326, 19.378], [4.058, 4.48, 20.653], [9.165, 4.534, 24.806], [1.669, 8.694, 17.753], [6.176, 4.917, 17.487], [5.666, 9.787, 24.806], [0.209, 4.633, 20.546], [9.151, 6.004, 17.322], [3.915, 3.241, 24.434], [6.665, 3.496, 18.783], [4.705, 8.005, 15.875], [4.008, 0.309, 19.157], [7.926, 7.304, 14.135], [3.571, 7.826, 20.024], [3.618, 2.816, 19.56], [4.584, 5.483, 18.874], [2.458, 7.319, 18.486], [5.373, 1.636, 17.334], [7.853, 4.771, 16.489], [10.239, 9.587, 11.392], [6.046, 6.845, 16.291], [7.474, 10.046, 16.842], [0.133, 1.749, 16.492], [4.224, 7.828, 17.706], [4.993, 2.283, 15.725], [9.311, 7.989, 17.645], [7.292, 6.031, 18.883], [3.662, 10.331, 13.318], [1.268, 10.254, 13.609], [8.587, 2.683, 13.573], [2.14, 4.936, 15.142], [0.234, 3.034, 15.262], [4.808, 9.789, 15.909]]}, "structure_after_r2SCAN": {"cell_angstrom": [10.5, 10.5, 30.0], "elements": "O O O O O Si O Si O O O O Si O Si O Si O Si O O O O Si O Si Si Si O Si O O O Si O Si Si O Si Si O O Si O O Si O Si O O O O O O O Si Si O O O O Si O O O O O O Si O O Si O O O O Hf O Hf Hf Hf Hf O O O O O O O Hf O O O O O O Hf O Hf Hf O O O O O O Hf O O O O Hf O Hf O O O Hf O Hf O O O O Hf O O O O O Hf Hf Hf O O Hf Hf O O Hf O Hf Hf Hf O W O O O O O W O O O O Ba W O W O O Ba O Ba Ba O O", "tags": "111010001010100110011111111010010001111111010010001100111010000001000010112111222221212221211121221211112122112121212222221122122212111112112112111111111111111111111111", "positions_angstrom": [[4.786, 1.481, 10.369], [5.275, 6.541, 10.398], [5.707, 6.132, 12.942], [7.817, 4.798, 7.907], [0.676, 6.551, 11.045], [1.522, 1.25, 6.156], [5.402, 3.393, 7.65], [4.64, 0.647, 6.287], [5.296, 8.587, 13.811], [2.52, 8.545, 5.336], [3.958, 4.131, 9.682], [1.077, 5.396, 6.637], [4.759, 0.105, 9.358], [9.558, 6.74, 7.868], [8.636, 4.002, 6.751], [9.589, 1.027, 9.381], [2.147, 7.192, 11.165], [3.071, 0.876, 6.042], [10.462, 2.067, 8.509], [1.946, 8.54, 12.013], [2.578, 7.569, 9.662], [7.548, 7.042, 9.341], [2.696, 2.63, 11.419], [10.142, 5.425, 11.471], [8.195, 1.172, 11.678], [9.227, 6.932, 13.965], [0.53, 9.232, 12.664], [1.106, 8.886, 6.053], [10.27, 7.997, 13.39], [4.436, 5.568, 5.655], [0.708, 10.421, 5.593], [0.785, 3.048, 9.547], [4.964, 9.688, 5.654], [10.241, 6.297, 6.449], [1.336, 2.779, 5.55], [6.382, 7.624, 13.175], [4.778, 5.673, 11.706], [6.881, 8.13, 11.698], [4.16, 2.965, 10.799], [9.544, 0.697, 11.034], [3.19, 6.107, 11.835], [9.227, 5.12, 10.156], [2.011, 4.146, 6.183], [0.285, 1.609, 11.648], [1.316, 8.785, 7.68], [4.153, 4.334, 8.135], [0.531, 4.142, 11.921], [5.995, 3.208, 6.126], [0.04, 7.7, 5.671], [4.352, 5.691, 7.276], [9.219, 5.735, 12.769], [6.871, 1.298, 19.047], [7.597, 3.036, 6.02], [9.241, 5.176, 5.781], [3.186, 10.107, 9.385], [1.102, 2.85, 11.112], [6.371, 7.774, 10.21], [9.753, 3.099, 7.492], [9.7, 6.356, 15.375], [5.626, 4.54, 5.261], [3.855, 8.33, 7.575], [4.02, 8.399, 5.945], [4.667, 7.1, 5.209], [5.421, 1.825, 5.522], [1.115, 1.322, 7.701], [5.689, 9.263, 9.703], [2.792, 3.655, 7.536], [5.012, 0.698, 7.871], [2.661, 8.774, 8.597], [3.067, 4.83, 5.141], [4.967, 3.994, 11.808], [8.626, 5.834, 8.836], [1.738, 0.803, 20.918], [5.9, 2.171, 14.489], [1.565, 2.601, 24.666], [6.06, 9.296, 18.658], [3.459, 10.148, 20.642], [5.172, 8.938, 20.963], [6.815, 8.999, 24.24], [1.563, 6.412, 23.144], [-0.186, 9.0, 24.242], [-0.185, 3.748, 24.242], [6.815, 7.526, 22.852], [0.485, 7.694, 19.551], [-0.186, 10.25, 22.657], [2.937, 7.607, 14.82], [-0.185, 2.277, 22.852], [5.066, 7.854, 24.666], [-0.185, 5.0, 22.659], [5.084, 7.737, 19.352], [8.562, 10.293, 24.613], [9.34, 0.757, 15.453], [5.126, 3.7, 20.832], [9.637, 5.488, 18.489], [8.564, 2.601, 24.665], [1.604, 6.344, 17.356], [3.315, 8.998, 24.243], [6.814, 2.276, 22.851], [4.973, 2.291, 19.358], [5.064, 6.412, 23.144], [5.115, 6.289, 20.961], [-0.352, 0.65, 18.789], [1.594, 5.628, 20.793], [8.328, 8.981, 20.193], [1.564, 7.852, 24.668], [8.404, 0.995, 21.057], [5.063, 1.163, 23.141], [8.564, 7.852, 24.667], [4.417, 4.476, 15.781], [8.806, 2.621, 17.402], [3.312, 4.998, 22.66], [9.744, 9.163, 18.95], [6.814, 10.249, 22.656], [8.777, 2.107, 19.529], [3.312, 10.248, 22.658], [0.186, 3.132, 19.781], [1.562, 10.294, 24.616], [1.564, 1.163, 23.142], [-0.185, 7.526, 22.853], [8.564, 1.164, 23.14], [5.064, 2.603, 24.666], [5.064, 5.044, 24.618], [5.037, 0.993, 20.97], [8.506, 6.17, 21.012], [6.814, 3.748, 24.242], [3.314, 2.276, 22.853], [3.03, 2.288, 14.707], [3.314, 7.525, 22.856], [6.812, 4.999, 22.659], [1.561, 5.043, 24.619], [6.81, 5.039, 20.494], [8.565, 6.413, 23.143], [6.81, 10.179, 20.501], [1.252, 2.004, 17.081], [8.345, 3.762, 20.481], [1.599, 1.808, 19.19], [3.478, 4.952, 20.469], [8.564, 5.042, 24.615], [1.133, 9.15, 17.539], [5.664, 5.31, 17.341], [5.065, 10.294, 24.615], [-0.37, 5.062, 20.416], [8.587, 6.404, 17.203], [3.314, 3.748, 24.243], [6.126, 3.899, 18.615], [4.28, 8.32, 15.707], [3.427, 0.775, 18.972], [7.72, 7.499, 14.07], [3.026, 8.308, 19.801], [3.03, 3.295, 19.362], [4.061, 5.922, 18.68], [1.874, 7.782, 18.334], [4.81, 2.012, 17.127], [7.336, 5.136, 16.337], [10.086, 9.689, 11.378], [5.644, 7.225, 16.16], [6.974, 10.501, 16.695], [-0.388, 2.088, 16.314], [3.662, 8.225, 17.449], [4.54, 2.686, 15.518], [8.767, 8.418, 17.415], [6.76, 6.46, 18.697], [3.439, 10.608, 13.204], [1.081, 10.356, 13.59], [8.171, 2.9, 13.433], [1.692, 5.209, 15.152], [-0.268, 3.361, 15.073], [4.432, 10.109, 15.616]]}, "run_times": ["melt and quench of 2 cells with the learned potential PET-MAD, 64 runs (168 atoms): 2,217 to 6,016 s each on 4 vCPUs (AMD EPYC, Intel Xeon).", "r²SCAN relaxation, 128 runs (168 atoms): 144 to 1,282 s each on 16 vCPUs (AMD EPYC, Intel Xeon).", "HSE06 single point, 4 runs (168 atoms): 447 to 1,241 s each on 16 vCPUs (AMD EPYC, Intel Xeon)."]}